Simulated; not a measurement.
{"formula": "Ti3SiC2", "space_group": "P6_3/mmc", "property": "sound speeds, the Debye temperature, and rough estimates of the thermal conductivity", "method": {"name": "Christoffel's equation for sound, starting from the crystal as relaxed in rVV10", "program": "VASP 6.6.1", "run_in": "rVV10", "by_quantity": ["Debye temperature, longitudinal speed of sound, transverse speed of sound: rVV10, from the elastic constants"], "in_general": "The elastic constants, from strained cells in the ground state's own method, give the speeds and the Debye temperature. Cahill's model gives the conductivity of a glass, and Slack's formula a rough one for the crystal, with no scattering calculated and the anharmonicity guessed from Poisson's ratio. In our test on 51 measured crystals, with r²SCAN's elastic constants, Slack's was typically off by a factor of 2.6, either way. The ground state's own program gives the stresses. Our own scripts fit the elastic constants to them, and apply the published formulas."}, "structure": {"cell": {"a": 3.09, "c": 17.755}, "sites": [["Ti", "2a", 0, 0, 0], ["Ti", "4f", "1/3", "2/3", 0.1353], ["Si", "2b", 0, 0, 0.25], ["C", "4f", "1/3", "2/3", 0.5726]], "relaxed_in": "rVV10", "starting_structure": "a measured one from the Crystallography Open Database"}, "values": {"longitudinal_sound_speed_of_a_polycrystal_in_km/s": 9.01, "shear_sound_speed_of_a_polycrystal_in_km/s": 5.53, "Debye_mean_of_the_sound_speeds_in_km/s": 6.1, "highest_sound_speed_in_any_direction_in_km/s": 9.12, "lowest_sound_speed_in_any_direction_in_km/s": 5.28, "acoustic_impedance_of_a_polycrystal_in_MRayl": 39.9, "Debye_temperature_from_the_elastic_constants_in_K": 788, "least_lattice_thermal_conductivity_at_300_K_by_Cahill's_model_in_W/(m_K)": 1.48, "lattice_thermal_conductivity_at_300_K_by_Slack's_formula_in_W/(m_K)": null}, "notes_on_the_results": {"notes": ["Sound, from the elastic constants by VASP's rVV10: in a polycrystal 9.01 km/s lengthwise and 5.53 in shear, from a bulk modulus of 179 GPa, a shear modulus of 135 GPa and a density of 4.43 g/cm³. Its acoustic impedance is 39.9 MRayl.", "The three waves' speeds in km/s are 8.90, 5.74 and 5.48 along a; 8.78, 5.74 and 5.74 along c. Over all directions they range from 5.28 to 9.12.", "Debye temperature: 788 K, from a mean speed of 6.10 km/s, which is over the single crystal's directions and weights the slowest waves most.", "Cahill's model gives 1.48 W/(m K) at 300 K for the conductivity that its lattice would have as a glass, which is roughly the least that it could have.", "In rVV10 it is a metal, whose electrons carry and scatter heat, so Slack's estimate is left out."]}, "run_times": {"this_calculation": ["The learned potential PET-OMat, finite-difference Hessian to precondition DFT's relaxation, 4 runs (12 atoms): 6 to 7 s each on 4 vCPUs (AMD EPYC), summing to 27 s.", "VASP, rVV10 relaxation in a fixed cell for the elastic constants, 4 runs (12 atoms, 1,444 k-points, 3 steps): 7.0 to 24 min each on 16 vCPUs (AMD EPYC), summing to 62 min.", "Together these used 16 vCPU-hours."]}}